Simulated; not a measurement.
{"formula": "SrCa2As2", "space_group": "P-3m1", "property": "quasiparticle band gap", "method": {"name": "G₀W₀ from r²SCAN, without phonons or spin–orbit coupling, but for the values that name the coupling", "program": "dft", "known_error": "In our tests on 44 semiconductors without heavy atoms, none an oxide, G₀W₀ from r²SCAN missed the measured band gap by 0.15 eV on average, and was more often too wide."}, "notes": ["For the gap with spin–orbit coupling, each band edge is moved as the coupling moves it in r²SCAN.", "The DFT code gives the quasiparticle levels, and our own scripts extrapolate them in plane waves and k-points and interpolate them onto a denser mesh of k-points."], "structure": {"cell": {"a": 4.798, "c": 7.574}, "sites": [["Sr", "1a", 0, 0, 0], ["Ca", "2d", "1/3", "2/3", 0.3532], ["As", "2d", "1/3", "2/3", 0.7575]], "relaxed_in": "r²SCAN+rVV10", "starting_structure": "a calculated one from the Alexandria database"}, "values": {"band_gap_eV": 2.67, "gap_type": "indirect", "valence_top_at": "Γ", "conduction_bottom_at": "M", "least_direct_gap_eV": 2.78, "least_direct_gap_at": "Γ", "numerical_error_eV": 0.06, "quasiparticle_weight_at_valence_top": 0.76, "quasiparticle_weight_at_conduction_bottom": 0.78, "gap_between_the_same_states_in_r²SCAN_eV": 1.89, "gap_between_the_same_states_with_bare_exchange_eV": 7.2, "band_gap_with_spin_orbit_eV": 2.65, "least_direct_gap_with_spin_orbit_eV": 2.76}, "ground_state": {"method": "r²SCAN+rVV10", "program": "dft", "energy_above_hull_meV_per_atom": 0, "band_gap_eV": 1.85, "magnetic_order": "none"}, "notes_on_the_results": {"notes": ["G₀W₀ starts from r²SCAN without rVV10, whose gap on this structure is 1.89 eV.", "On 48 k-points, with the screening and the empty bands cut off at 100 eV, G₀W₀'s gap is an unconverged 2.52 eV. Extrapolating the mesh, from 24 and 48 points, changes that by +0.01 eV. Extrapolating the basis, by runs with harder PAW files and cutoffs of up to 260 eV on a coarser mesh, and by a remainder that is fitted to higher cutoffs in small cells, changes it by +0.14 eV. The numerical error is about ±0.06 eV, mostly from the basis.", "Spin–orbit coupling changes r²SCAN's gap by under 0.02 eV."]}, "run_times": {"this_property": ["G₀W₀@r²SCAN quasiparticle energies with their ground state, 6 runs (5 atoms): from 5 s (4 k-points, 399 bands, 105 eV screening cutoff) to 15 s (4 k-points, 1,467 bands, 260 eV screening cutoff) on 4 vCPUs (Intel Xeon), summing to 57 s.", "r²SCAN+rVV10 single point with band energies (5 atoms, 75 k-points, bands at 11 k-points): 4 s on 4 vCPUs (Intel Xeon).", "r²SCAN single point, 2 runs (5 atoms): 5 s (75 k-points) and 8 s (288 k-points) on 4 vCPUs (AMD EPYC).", "r²SCAN single point with band energies, 2 runs (5 atoms, 75 k-points): 7 s (bands at 21 k-points) and 10 s (bands at 68 k-points) on 4 vCPUs (AMD EPYC).", "r²SCAN+SOC single point with band energies (5 atoms, 75 k-points, with a search for the band edges over many further k-points): 10 s on 16 vCPUs (Intel Xeon).", "r²SCAN single point with band energies (5 atoms, 75 k-points, bands at 1 k-point): 5 s on 4 vCPUs (Intel Xeon).", "Together these used 9.1 vCPU-minutes."]}}